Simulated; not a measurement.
{"fragment": "HCN", "formula": "CHN", "face": "Rh(211)", "about": "Part of a network of reactions for the thermal atomic layer deposition of Rh on itself. The slab was cut from the crystal at rev-vdW-DF2's lattice (a = 3.811 Å), and is 8.4 Å thick, with its lowest 50% of atoms held. It has (111) terraces three atoms wide, between (100) steps. In rev-vdW-DF2's tests of this slab with Cl, CO and an adatom, a finer k-mesh than the energies' moved an energy of adsorption by up to 0.02 eV (1.3%), a wider cell (where the site was the same) by 0.006 eV (0.4%), and more held layers by 0.03 eV (1.7%), where the percentages are of those energies' mean size. The clean slab has no moment in rev-vdW-DF2, but r²SCAN+rVV10 has a magnetic state that is 2 meV an atom lower, which isn't used.", "method": "Plane-wave PAW DFT. rev-vdW-DF2 made the structures and vibrations, from starts that learned potentials proposed, and r²SCAN+rVV10, optB88-vdW and RPBE are single points on those structures. optB88-vdW is close kin to rev-vdW-DF2, so their agreement shows little, and RPBE has no dispersion, so it binds large fragments too weakly. A star marks what is adsorbed. Each fragment is alone in its cell on a clean face, where a film that grows is crowded and rough. Energies are electronic, with no zero-point energy unless they say so. The slab is Rh72, with its lowest 36 atoms held, in a cell of 1.07 nm² by 22.5 Å, with a dipole correction. Its k-mesh is 2×2 shifted for structures and 3×3 for energies, which are extrapolated from a Gaussian smearing of 0.2 eV. Each energy had a search for lower electronic states. rev-vdW-DF2's also tested for a magnet, and the other methods have spin only where it found one. Free molecules and solids were relaxed in rev-vdW-DF2 too, in cells and meshes of their own, and each method has one cutoff for them and the slab. Atoms count as bonded within 1.22 times the sum of their covalent radii plus 0.1 Å, and hollows of different stacking aren't told apart. Wavenumbers are with the slab held still, so by the reduced mass the stretch of a bond to one of its atoms is too low, by up to about half where that atom is much the lighter.", "search": "The learned potential PET-MAD relaxed 40 starts, which were made by docking it at random sites. It then tried 16 changes to the lowest. Another learned potential relaxed 96 more starts. DFT relaxed 4 of the proposed structures.", "known_errors": ["Against 9 binding energies of H, O and small molecules on Ru, Rh and Ir, derived from measurements, the mean absolute error was 0.33 eV (29% of the mean size) in rev-vdW-DF2, 0.49 (43%) in r²SCAN+rVV10, 0.33 (29%) in optB88-vdW and 0.29 (25%) in RPBE. In rev-vdW-DF2, all of them were too strong. RPBE's error is mostly that of NH₃ and two alkanes, which it binds too weakly or not at all. In rev-vdW-DF2, 7 differences between them of over 0.2 eV (0.61 on average) were 25% off, and 100% had the right sign. So rev-vdW-DF2 missed our pass mark (0.2 eV and 25%, with differences under 50% off and 85% right in sign). Trends between faces are barely tested. No measured case had a halogen, a precursor or a large ligand, or was on Mo or a compound.", "A random 75 early fragments were searched again, about three times as hard and from another seed. In rev-vdW-DF2 that found a state over 0.1 eV lower (3% of a mean formation energy) in 6 of them, by at most 0.8 eV. The larger ones among them had had about 50 to 65 starts on PET-MAD, where later ones have 112."], "adsorption_energy_eV": {"reaction": "HCN(g) → HCN*", "rev-vdW-DF2": -2.24, "r²SCAN+rVV10": -2.55, "optB88-vdW": -2.06, "RPBE": -1.31, "range": "1.24 eV, 61% of their mean size (0.49 eV without RPBE)", "signs": "agree"}, "formation_energy_eV": {"reaction": "CH4(g) + NH3(g) → HCN* + 3 H2(g)", "rev-vdW-DF2": 0.97, "r²SCAN+rVV10": 1.04, "optB88-vdW": 1.04, "RPBE": 1.89, "range": "0.92 eV, 74% of their mean size (0.07 eV without RPBE)", "signs": "agree"}, "desorption": {"about": "Whole, by detailed balance with an ideal gas, assuming that every collision sticks with no barrier, on 15 sites a nm². It may react sooner. The adsorbate's atoms vibrate harmonically on a rigid slab, with imaginary modes and those under 50 cm⁻¹ raised to that, which understates the entropy of what is loosely bound.", "°C": [200, 300, 400], "rev-vdW-DF2_zero_point_change_on_adsorbing_eV": 0.05, "free_energy_of_adsorption_at_10_Pa_eV": {"rev-vdW-DF2": [-0.98, -0.72, -0.46], "r²SCAN+rVV10": [-1.29, -1.03, -0.77], "optB88-vdW": [-0.8, -0.54, -0.28], "RPBE": [-0.05, 0.21, 0.47]}, "log10_rate_constant_per_s": {"rev-vdW-DF2": [-6.2, -2.2, 0.7], "r²SCAN+rVV10": [-9.5, -4.9, -1.6], "optB88-vdW": [-4.3, -0.6, 2.0], "RPBE": [3.6, 6.0, 7.6], "range": [13.1, 10.9, 9.2], "range_without_RPBE": [5.2, 4.3, 3.6]}}, "in_rev-vdW-DF2": {"bonded": "C to 2 Rh; N to 3 Rh", "bonds_to_the_slab_Å": {"C1–Rh(s)": [2.08, 2.08], "N3–Rh(s)": [2.02, 2.02, 2.05]}, "own_bonds_Å": {"C1–H2": 1.11, "C1–N3": 1.37}, "bader_charge_e": -0.65, "bader_charges_e": {"C1": 0.21, "H2": 0.08, "N3": -0.95}, "work_function_eV": {"clean": 5.15, "with_it": 4.97}, "d_band_centre_of_the_bonded_atoms_when_clean_eV": -1.76, "largest_move_of_a_slab_atom_Å": 0.14, "wavenumbers_cm-1": "338 366 405 418 513 657 1043 1098 2933", "poses_and_their_eV_above_it_on_the_structures_mesh": [["C to 2 Rh; N to 3 Rh", 0.0], ["C to 3 Rh; N to 2 Rh", 0.18], ["C to 2 Rh; N to 2 Rh", 0.4], ["C to 2 Rh; N to 2 Rh", 0.42]], "structure_Å": "C1 0.00 0.00 0.86; H2 0.10 0.12 1.96; N3 0.71 0.87 0.07; Rh(s) 0.16 -1.91 0.06; Rh(s) -1.90 -0.22 0.06; Rh(s) -0.54 1.54 -1.37; Rh(s) 1.61 -0.22 -1.37; Rh(s) 1.93 2.37 -0.59"}, "run_times": ["a search for a fragment's poses with the learned potential PET-MAD (75 atoms): 113 s on 16 vCPUs (AMD EPYC).", "relaxations with a learned potential, and not DFT (75 atoms): 16 s on one shared H100.", "rev-vdW-DF2 relaxation of a slab, 5 runs (72 to 75 atoms): 34 to 243 s each on 16 vCPUs (AMD EPYC, Intel Xeon).", "rev-vdW-DF2 single point on a slab, with a search for lower electronic states, 3 runs (72 to 75 atoms): 15 to 505 s each on 16 vCPUs (AMD EPYC).", "r²SCAN+rVV10 single point on a slab, with a search for lower electronic states, 2 runs (72 to 75 atoms): 139 to 530 s each on 16 vCPUs (AMD EPYC, Intel Xeon).", "optB88-vdW single point on a slab, with a search for lower electronic states, 2 runs (72 to 75 atoms): 33 to 55 s each on 16 vCPUs (AMD EPYC).", "RPBE single point on a slab, with a search for lower electronic states, 2 runs (72 to 75 atoms): 38 to 43 s each on 16 vCPUs (AMD EPYC).", "rev-vdW-DF2 force constants of an adsorbate by finite differences in the DFT code (75 atoms): 835 s on 16 vCPUs (Intel Xeon)."]}